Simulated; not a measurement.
{"formula": "NiPd2Zn4", "space_group": "I4/mmm", "property": "orbital make-up of the electronic states", "method": {"name": "r²SCAN, with Löwdin's projections of the states", "program": "our DFT code", "known_error": "In our tests on 61 crystals, our DFT code and VASP agreed within 0.05 eV on a centre and 1 point on a share nine times in ten, but another choice of orbitals often changes a share by 10 to 60% of itself, and typically moves a centre by 0.1 eV, or by 0.3 for an early metal's d and 0.7 for a metal's p."}, "notes": ["Our DFT code projects the states on free atoms' orbitals, made orthogonal by Löwdin's method, and our own script averages over energy, so counts and shares are approximate.", "A shell's centre is the mean energy of the middle 80% of its filled states, over all its element's atoms, and its marks are the means around their 10% and 90% points. Its count includes its share of the bonds, so a formally empty shell has one too.", "In our tests against measurement (in arXiv:1505.05245 and arXiv:2007.11150), r²SCAN put the d states of Zn and Cd 1.6 to 3.2 eV too high.", "Energies are from the Fermi level, and states are counted down to −12 eV, or −17 for Zn 3d. A shell may have gaps between its marks, so its centre is a mean and needn't be a level. Weight in a distant band can pull a mark far out, and the centre too.", "Densities of states are of both spins, and are converged to about 5%, except beside narrow peaks and in dips. Those at the Fermi level are averaged over about 0.1 eV, so beside a steep edge they take in its tail."], "caution": "Some of these results are doubtful; see the notes after them.", "values": {"filled_shells": {"Ni 3d": {"electrons_per_atom": 9.1, "centre_eV": -1.8, "lower_mark_eV": -3.2, "upper_mark_eV": -1.0}, "Pd 4d": {"electrons_per_atom": 9.6, "centre_eV": -3.31, "lower_mark_eV": -5.5, "upper_mark_eV": -1.8}, "Zn 3d": {"electrons_per_atom": 10.0, "centre_eV": -7.35, "lower_mark_eV": -7.7, "upper_mark_eV": -6.7}}, "states_at_the_fermi_level_per_eV_per_atom": 0.36, "mean_states_per_eV_per_atom_in_ranges_from_the_fermi_level": {"−1.5 to 0 eV": 0.53, "−0.3 to 0 eV": 0.37, "0 to 0.3 eV": 0.34, "0 to 1.5 eV": 0.33}, "shares_at_the_fermi_level_percent": {"Ni 3d": 19, "Pd 4d": 15, "Zn 3d": 1, "the rest": 65}, "states_at_the_fermi_level_per_eV_per_atom_of_its_element": {"Ni 3d": 0.47, "Pd 4d": 0.19, "Zn 3d": 0.009}}, "structure": {"cell": {"a": 4.085, "c": 11.966}, "sites": [["Ni", "2a", 0, 0, 0], ["Pd", "4e", 0, 0, 0.2423], ["Zn", "8g", 0, 0.5, 0.1104]], "relaxed_in": "r²SCAN", "starting_structure": "a calculated one from the Alexandria database"}, "ground_state": {"method": "r²SCAN", "program": "our DFT code", "energy_above_hull_meV_per_atom": 76, "magnetic_order": "none"}, "notes_on_the_results": {"notes": ["Within 1.5 eV of the Fermi level the density of states, per eV and atom and averaged over about 0.1 eV, is highest (1.72) at the lower end of that range. Within 1.5 eV of the Fermi level it is lowest (0.27) at +1.45 eV.", "The rest of the states lies in shells that aren't named, such as most elements' outer s, or in no orbital, as between the atoms. At the Fermi level it is so large that the named shells are a poor description. Most metals' empty p shells aren't projected on, so their neighbours' counts and shares take in part of that weight."]}, "run_times": {"this_property": ["Our DFT code, r²SCAN single point with density of states (7 atoms, 9×9×9 k-mesh, 17×17×17 k-mesh for the density of states): 15 s on 16 vCPUs (AMD EPYC)."]}}